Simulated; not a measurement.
{"formula": "Cu2Fe3Sb(PO4)6", "space_group": "P1", "property": "magnetic ground state among collinear orders", "method": {"name": "r²SCAN+U (U = 3 eV on Cu and 2.5 eV on Fe)", "program": "dft", "known_error": "On oxides and halides with a U in our tests, it told rightly whether a magnet has a net moment or is an antiferromagnet in 158 of 184, missed measured ordered moments by 0.3 μB on average, and gave an order to 10 of 11 that really have none. Its competing phases and elements may have used any of our builds. Put on one zero, their energies agreed within 0.13 meV per atom in nine of ten, but about one magnetic run in fifty ended in another state."}, "notes": ["The moments are spins alone, and a site's is that within a sphere whose radius is about 0.4 of its atom's shortest bond.", "A label such as Cu2 counts that element's sites, in the structure's order.", "The values with spin–orbit coupling rest on a further run, with no atom moved and the spins started along c. All the others leave it out.", "In our tests on ten oxides and oxychlorides of divalent Cu, the gap in r²SCAN with a U missed measured ones by 0.4 eV on average, and was from 1.0 too narrow to 0.4 too wide.", "Where Cu is beyond divalent, the gap and the moments can be false: r²SCAN with a U gave both to LaCuO₃, whose films are paramagnetic metals (Wang et al., arXiv:2504.07369, 2025).", "With a U, an order of the d orbitals can distort a crystal far more than it really does."], "caution": "Some of these results are doubtful; see the notes after them.", "values": {"magnetic_order": "ferrimagnetic", "kind_of_order_is_decided_in_this_method": true, "net_moment_μB_per_formula_unit": 5.0, "magnetisation_T": 0.13, "site_moments_μB": {"Cu2": 0.76, "Cu1": -0.77, "Fe2": -4.0, "Fe3": 4.03, "Fe1": 4.01, "O18": 0.04, "O17": 0.07, "O19": 0.07, "O10": 0.07, "O16": 0.08, "O14": -0.07, "O4": -0.07, "O11": -0.07, "O13": 0.07, "O9": 0.07, "O6": 0.07, "O8": 0.07, "O5": -0.06}, "with_spin_orbit": {"sizes_of_spin_moments_μB": {"Cu": 0.77, "Fe": 4.01}, "net_spin_moment_μB_per_formula_unit": 5.0}, "without_it_on_the_same_k_points": {"sizes_of_spin_moments_μB": {"Cu": 0.77, "Fe": 4.01}, "net_spin_moment_μB_per_formula_unit": 5.0}, "list_of_orders": [{"order": "the ground state's order (spins opposed in all of the Cu2–Fe2 pairs at 2.88 Å, all of the Cu1–Fe3 pairs at 2.97 Å, all of the Fe2–Fe3 pairs at 4.35 Å, none of the Cu2–Fe3 pairs at 4.93 Å and none of the Cu2–Fe1 pairs at 4.94 Å)", "energy_meV_per_magnetic_atom": -11.8}, {"order": "spins opposed in none of the Cu2–Fe2 pairs at 2.88 Å, none of the Cu1–Fe3 pairs at 2.97 Å, none of the Fe2–Fe3 pairs at 4.35 Å, all of the Cu2–Fe3 pairs at 4.93 Å and all of the Cu2–Fe1 pairs at 4.94 Å", "energy_meV_per_magnetic_atom": -10.5}, {"order": "spins opposed in all of the Cu2–Fe2 pairs at 2.88 Å, none of the Cu1–Fe3 pairs at 2.97 Å, none of the Fe2–Fe3 pairs at 4.35 Å, all of the Cu2–Fe3 pairs at 4.93 Å and none of the Cu2–Fe1 pairs at 4.94 Å", "energy_meV_per_magnetic_atom": -10.1}, {"order": "Cu opposed to Fe (spins opposed in all of the Cu2–Fe2 pairs at 2.88 Å, all of the Cu1–Fe3 pairs at 2.97 Å, none of the Fe2–Fe3 pairs at 4.35 Å, all of the Cu2–Fe3 pairs at 4.93 Å and all of the Cu2–Fe1 pairs at 4.94 Å)", "energy_meV_per_magnetic_atom": -5.3}, {"order": "parallel spins", "energy_meV_per_magnetic_atom": 0}]}, "structure": {"cell": {"a": 8.324, "b": 8.394, "c": 8.566, "alpha": 92.23, "beta": 118.19, "gamma": 118.44}, "sites": [["Cu", "1a", 0, 0, 0], ["Cu", "1a", 0.0057, 0.4915, 0.5018], ["Fe", "1a", 0.2904, 0.8601, 0.1503], ["Fe", "1a", 0.2941, 0.3599, 0.6532], ["Fe", "1a", 0.7093, 0.1414, 0.8493], ["Sb", "1a", 0.7135, 0.6409, 0.3536], ["P", "1a", 0.2036, 0.9624, 0.7523], ["P", "1a", 0.2075, 0.444, 0.9661], ["P", "1a", 0.4763, 0.7489, 0.5365], ["P", "1a", 0.5211, 0.2521, 0.4682], ["P", "1a", 0.7903, 0.5571, 0.0313], ["P", "1a", 0.7935, 0.0468, 0.2455], ["O", "1a", 0.0209, 0.759, 0.5838], ["O", "1a", 0.0325, 0.2441, 0.9471], ["O", "1a", 0.1648, 0.9438, 0.9113], ["O", "1a", 0.1715, 0.1133, 0.6824], ["O", "1a", 0.1779, 0.4408, 0.776], ["O", "1a", 0.2016, 0.6074, 0.0349], ["O", "1a", 0.2976, 0.582, 0.5525], ["O", "1a", 0.34, 0.1009, 0.2734], ["O", "1a", 0.363, 0.8162, 0.3887], ["O", "1a", 0.4192, 0.9931, 0.8058], ["O", "1a", 0.4256, 0.3339, 0.5299], ["O", "1a", 0.4283, 0.4695, 0.1178], ["O", "1a", 0.5693, 0.0016, 0.1788], ["O", "1a", 0.5733, 0.5278, 0.8925], ["O", "1a", 0.5868, 0.6719, 0.4805], ["O", "1a", 0.6539, 0.1955, 0.6156], ["O", "1a", 0.664, 0.9013, 0.7296], ["O", "1a", 0.7045, 0.4192, 0.4428], ["O", "1a", 0.806, 0.3927, 0.9834], ["O", "1a", 0.8182, 0.8849, 0.3128], ["O", "1a", 0.8327, 0.0527, 0.0869], ["O", "1a", 0.8328, 0.57, 0.2342], ["O", "1a", 0.9686, 0.2386, 0.4118], ["O", "1a", 0.9715, 0.7568, 0.0566]], "relaxed_in": "r²SCAN+U (U = 3 eV on Cu and 2.5 eV on Fe)", "starting_structure": "a calculated one from the Materials Project"}, "ground_state": {"method": "r²SCAN+U", "program": "dft", "energy_above_hull_meV_per_atom": 40}, "notes_on_the_results": {"notes": ["By their coarse meshes of k-points, the list's energies can be several meV off.", "The crystal's relaxation began in space group R3 with 36 atoms in the primitive cell, and didn't keep that symmetry.", "Spins are opposed in all of the Cu2–Fe2 pairs at 2.89 Å and in all of the Cu1–Fe1 pairs at 2.96 Å.", "This is the lowest state found from 65 collinear starts. The list's distances and energies, per Cu or Fe atom, are from rougher runs with fewer k-points, on the structure relaxed from parallel spins. With the two compared states relaxed and with the full k-points, this state lies 11.9 meV per Cu or Fe atom below parallel spins. The list leaves out further states, from −9.9 up.", "The electrons with a U may settle in several states, and this is the lowest that a search found in this cell. The orbitals with a U have less symmetry than the starting structure, and the atoms were free to follow. A run that starts from free atoms' orbitals, with high parallel spins, ends instead in a metal. That lies 24 meV per atom above the lowest state that a search of the orbitals finds, with both on a starting guess that a learned potential had relaxed and DFT hadn't."]}}